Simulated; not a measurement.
{"formula": "Cu2Au4ZnIn", "space_group": "R-3m", "property": "orbital make-up of the electronic states", "method": {"name": "r²SCAN, with Löwdin's projections of the states", "program": "our DFT code", "known_error": "In our tests on 61 crystals, our DFT code and VASP agreed within 0.05 eV on a centre and 1 point on a share nine times in ten, but another choice of orbitals often changes a share by 10 to 60% of itself, and typically moves a centre by 0.1 eV, or by 0.3 for an early metal's d and 0.7 for a metal's p."}, "notes": ["Our DFT code projects the states on free atoms' orbitals, made orthogonal by Löwdin's method, and our own script averages over energy, so counts and shares are approximate.", "A shell's centre is the mean energy of the middle 80% of its filled states, over all its element's atoms, and its marks are the means around their 10% and 90% points. Its count includes its share of the bonds, so a formally empty shell has one too.", "In our tests against measurement (in arXiv:1505.05245 and arXiv:2007.11150), r²SCAN put the d states of Zn and Cd 1.6 to 3.2 eV too high.", "Energies are from the Fermi level, and states are counted down to −12 eV, or −17 for Zn 3d, In 5s and In 5p. A shell may have gaps between its marks, so its centre is a mean and needn't be a level. Weight in a distant band can pull a mark far out, and the centre too.", "Densities of states are of both spins, and are converged to about 5%, except beside narrow peaks and in dips. Those at the Fermi level are averaged over about 0.1 eV, so beside a steep edge they take in its tail.", "These states are calculated without spin–orbit coupling, which would split Au 5d and In 5p."], "caution": "Some of these results are doubtful; see the notes after them.", "structure": {"cell": {"a": 4.477, "c": 22.14}, "sites": [["Cu", "6c", 0, 0, 0.2485], ["Au", "6c", 0, 0, 0.1178], ["Au", "6c", 0, 0, 0.3699], ["Zn", "3a", 0, 0, 0], ["In", "3b", 0, 0, 0.5]], "relaxed_in": "r²SCAN", "starting_structure": "a calculated one from the Alexandria database"}, "values": {"filled_shells": {"Cu 3d": {"electrons_per_atom": 9.8, "centre_eV": -2.61, "lower_mark_eV": -4.4, "upper_mark_eV": -2.0}, "Au 5d": {"electrons_per_atom": 9.7, "centre_eV": -5.02, "lower_mark_eV": -6.6, "upper_mark_eV": -3.1}, "Zn 3d": {"electrons_per_atom": 10.0, "centre_eV": -7.82, "lower_mark_eV": -8.0, "upper_mark_eV": -6.5}, "In 5s": {"electrons_per_atom": 1.3, "centre_eV": -6.59, "lower_mark_eV": -9.5, "upper_mark_eV": -1.3}, "In 5p": {"electrons_per_atom": 2.7, "centre_eV": -4.09, "lower_mark_eV": -7.6, "upper_mark_eV": -0.7}}, "states_at_the_fermi_level_per_eV_per_atom": 0.27, "mean_states_per_eV_per_atom_in_ranges_from_the_fermi_level": {"−1.5 to 0 eV": 0.31, "−0.3 to 0 eV": 0.26, "0 to 0.3 eV": 0.26, "0 to 1.5 eV": 0.23}, "shares_at_the_fermi_level_percent": {"In 5p": 18, "Au 5d": 13, "Cu 3d": 10, "In 5s": 6, "the rest": 53}, "states_at_the_fermi_level_per_eV_per_atom_of_its_element": {"Cu 3d": 0.1, "Au 5d": 0.072, "Zn 3d": 0.006, "In 5s": 0.13, "In 5p": 0.38}}, "ground_state": {"method": "r²SCAN", "program": "our DFT code", "energy_above_hull_meV_per_atom": 33, "magnetic_order": "none"}, "notes_on_the_results": {"notes": ["Within 1.5 eV of the Fermi level the density of states, per eV and atom and averaged over about 0.1 eV, is highest (0.39) at the lower end of that range. Within 1.5 eV of the Fermi level it is lowest (0.21) at +1.25 eV.", "The rest of the states lies in shells that aren't named, such as most elements' outer s, or in no orbital, as between the atoms. At the Fermi level it is so large that the named shells are a poor description. Most metals' empty p shells aren't projected on, so their neighbours' counts and shares take in part of that weight."]}, "run_times": {"this_property": ["Our DFT code, r²SCAN single point with density of states (8 atoms, 9×9×9 k-mesh, 17×17×17 k-mesh for the density of states): 25 s on 16 vCPUs (AMD EPYC)."]}}